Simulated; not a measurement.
{"formula": "C6H14CuN2O6", "space_group": "P2_1", "property": "Bader charges", "method": {"name": "r²SCAN+rVV10, with Bader's analysis of the density", "program": "our DFT code", "known_error": "In our tests on over 100 crystals, our DFT code's and VASP's mean charges of an element differed by 0.01 e in the median, and by about 0.3 e at most, in perchlorates, where our DFT code's match a calculation with all the electrons."}, "notes": ["Sites are numbered by element in the order of the structure's list, and are given only where an element's atoms differ by 0.05 e or more.", "A Bader charge is not an oxidation state: in a salt it's usually smaller, and in an alloy it also counts how the atoms share the space.", "Our own script averages the atoms' charges, and gives any maximum of the density on a bond between two like atoms of a non-metal or metalloid to those atoms.", "The remaining notes are on the crystal's structure and ground state.", "r²SCAN binds monovalent Cu in oxides too weakly against divalent Cu and the metal, by about 0.1 eV for each Cu atom in our test against measurement. So it makes Cu₂O unstable against CuO and Cu, though the real one is stable.", "Without a U, the gap in r²SCAN+rVV10 of a compound with moments on an open d shell can be several times too narrow.", "r²SCAN+rVV10 can choose the wrong magnetic order, or give one to a crystal that really has none."], "values": {"mean_charges_e": {"N": -1.23, "H": 0.31, "Cu": 1.15, "C": 0.73, "O": -1.24}, "charges_of_unlike_sites_e": {"N1": -1.14, "N2": -1.32, "H1": 0.01, "H2": 0.45, "H3": 0.05, "H4": 0.03, "H5": 0.46, "H6": 0.64, "H7": 0.62, "H8": 0.05, "H9": 0.62, "H10": 0.62, "H11": 0.6, "H12": 0.05, "H13": 0.09, "H14": 0.07, "C1": -0.05, "C2": 1.69, "C3": 0.53, "C4": 0.31, "C5": 0.37, "C6": 1.53, "O1": -1.23, "O2": -1.25, "O3": -1.25, "O4": -1.27, "O5": -1.28, "O6": -1.16}, "mean_basin_volumes_Å3": {"N": 12.3, "H": 4.3, "Cu": 11.3, "C": 6.6, "O": 16.3}}, "structure": {"cell": {"a": 5.107, "b": 8.455, "c": 11.144, "beta": 101.3}, "sites": [["N", "2a", 0.1084, 0, 0.2608], ["N", "2a", 0.2813, 0.2877, 0.3178], ["H", "2a", -0.0194, 0.6917, 0.1729], ["H", "2a", 0.0484, 0.4617, 0.8041], ["H", "2a", 0.0771, 0.9905, 0.7971], ["H", "2a", 0.1001, 0.1362, 0.6856], ["H", "2a", 0.1794, 0.9038, 0.313], ["H", "2a", 0.2758, 0.7489, 0.9065], ["H", "2a", 0.0966, 0.7989, 0.9995], ["H", "2a", 0.2455, 0.0712, 0.1015], ["H", "2a", 0.2516, 0.5211, 0.0012], ["H", "2a", 0.4007, 0.3629, 0.9843], ["H", "2a", 0.3657, 0.7096, 0.4425], ["H", "2a", 0.4171, 0.5624, 0.224], ["H", "2a", 0.4252, 0.9347, 0.5777], ["H", "2a", 0.4865, 0.9736, 0.2117], ["Cu", "2a", 0.0065, 0.1707, 0.3678], ["C", "2a", 0.0094, 0.6007, 0.2435], ["C", "2a", 0.1987, 0.4478, 0.4817], ["C", "2a", 0.3047, 0.5801, 0.2969], ["C", "2a", 0.3217, 0.0581, 0.1999], ["C", "2a", 0.3609, 0.433, 0.3816], ["C", "2a", 0.4291, 0.2165, 0.2507], ["O", "2a", 0.0164, 0.3498, 0.4876], ["O", "2a", 0.2241, 0.4095, 0.9786], ["O", "2a", 0.2497, 0.5672, 0.5512], ["O", "2a", 0.261, 0.7431, 0.994], ["O", "2a", 0.3528, 0.7683, 0.7712], ["O", "2a", 0.4151, 0.7178, 0.3625]], "relaxed_in": "r²SCAN+rVV10", "starting_structure": "a measured one from the Crystallography Open Database"}, "ground_state": {"method": "r²SCAN+rVV10", "program": "our DFT code", "energy_above_hull_meV_per_atom": 139, "magnetic_order": "antiferromagnetic"}, "notes_on_the_results": {"notes": ["The remaining notes are on the crystal's structure and ground state.", "Its volume ends 8% smaller than in the measured structure from which it began. The calculation leaves out thermal and zero-point expansion."]}, "run_times": {"this_property": ["Our DFT code, r²SCAN+rVV10 single point with Bader charges (58 atoms, 96 k-points, spin-polarised): 2.6 min on 16 vCPUs (AMD EPYC)."]}}